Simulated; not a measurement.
{"material": "NiSi on H-terminated diamond(110)", "family": "contacts to diamond", "design": {"semiconductor": "diamond", "face": "(110)", "contact": "NiSi", "termination": "H"}, "name": "NiSi on H-terminated diamond(110)", "semiconductor": "diamond", "semiconductor_face": "(110)", "contact": "NiSi", "contact_structure": "MnP type", "contact_space_group": "Pnma", "spin": "none, so any magnetic order is left out", "terminating_element": "H", "segregated_element": null, "method": "Periodic cells of alternating semiconductor and contact, each with two interfaces and its own orientation of the contact, which takes the strain. The learned potential PET-MAD chose each cell's endings and arrangement. Our DFT code then relaxed all but the semiconductor's middle in r²SCAN (PAW, 480 eV). A barrier joins r²SCAN's Fermi level to the bulk's HSE06 band edges through the electrostatic potential in that middle, with spin–orbit coupling in the valence edge. It and the interface energy are means of the cell's two interfaces. The interface energy is against the bulk semiconductor and the strained contact, whose strain energy is the learned potential's, at the chemical potentials given, which are in the middle of any range that is left free, and against the pure element for any added atoms. That with no reservoir has each cell at the potentials that favour it least, of those that the two crystals allow. A relaxation has settled once its forces are under 0.12 eV/Å and the next step promises under 0.03 eV, or once they are under 0.35 eV/Å and two steps have gained under 0.03 eV.", "check_against_measurements": {"summary": "This method failed its comparison with measurements on such contacts. Against published hole barriers of 38 contacts on bare or terminated diamond, it was 0.62 eV off (root mean square), and 0.31 eV too high on average. The difference between two contacts or terminations was 0.66 eV off, which ties with the 0.67 eV of predicting none. Compounds and interface energies are unchecked. That comparison came before terminated faces were made to keep their order, and a rerun of most of those cases was no better. The calculated gap is 5.30 eV, against a measured 5.47 (as quoted by Baumann and Nemanich, Journal of Applied Physics 83, 2072, 1998). So these values are this method's, and aren't known to be a real contact's.", "properties": {}}, "notes": ["every interface is clean and at 0 K; the search lets the outer 3 to 4 Å of each crystal mix, which for a reactive metal can take up most or all of the contact, as that may be only 11 Å thick", "the search is short and can miss the lowest arrangement, and the barriers have no image lowering or band bending", "the k-mesh is shifted to leave out the zone's centre, so states at a band's very edge aren't sampled; a negative barrier means that the Fermi level lies in the band, and its size is rough", "VASP supplied the band edges' small steps from the k-mesh to the true extrema, and the spin–orbit shift", "each face has one terminating atom for each of its outer atoms, and the search favoured arrangements that keep that layer on it under the contact"], "caution": "Some of these results are doubtful; see the notes after them.", "electron_barrier_eV": 4.92, "hole_barrier_eV": 0.38, "hse06_band_gap_eV": 5.3, "interface_energy_J_per_m2": 0.84, "interface_energy_with_no_reservoir_J_per_m2": 0.86, "values_are": "means over the cells", "cells_without_a_result": 0, "barrier_standard_error_eV": 0.07, "barrier_standard_error_is": "from the 0.14 eV by which such a contact's cells usually scatter", "chemical_potentials_against_the_elements_eV": {"C": 0.0, "Ni": -0.48, "Si": -0.48}, "cells": [{"contact_face": "(001)", "contact_strains_percent": [6.4, -1.4], "area_angstrom2": 35.9, "formula": "C112H16Ni24Si24", "electron_barrier_eV": 4.93, "hole_barrier_eV": 0.37, "interface_energy_J_per_m2": 0.74, "rough_electron_barriers_at_the_semiconductors_upper_and_lower_faces_from_the_field_in_its_middle_eV": [4.85, 5.0], "k_mesh": [6, 6, 1], "largest_force_eV_per_angstrom": 0.189, "relaxation_settled": true, "thickest_mixed_layer_angstrom": 0.0, "contact_atoms": 48, "contact_atoms_over_3.6_angstrom_from_the_semiconductors": 48, "structure_from_the_learned_potential": {"lattice_angstrom": [[5.035, 3.561, 0.0], [-5.035, 3.561, 0.0], [-2.122, -1.085, 37.558]], "species": ["Ni", "Ni", "Si", "Si", "Si", "Si", "Ni", "Ni", "Ni", "Ni", "Si", "Si", "H", "H", "H", "H", "H", "H", "H", "H", "C", "C", "C", "C", "C", "C", "C", "C", "C", "C", "C", "C", "C", "C", "C", "C", "C", "C", "C", "C", "C", "C", "C", "C", "C", "C", "C", "C", "C", "C", "C", "C", "C", "C", "C", "C", "C", "C", "C", "C", "C", "C", "C", "C", "C", "C", "C", "C", "C", "C", "C", "C", "C", "C", "C", "C", "C", "C", "C", "C", "C", "C", "C", "C", "C", "C", "C", "C", "C", "C", "C", "C", "C", "C", "C", "C", "C", "C", "C", "C", "C", "C", "C", "C", "C", "C", "C", "C", "C", "C", "C", "C", "C", "C", "C", "C", "C", "C", "C", "C", "C", "C", "C", "C", "C", "C", "C", "C", "C", "C", "C", "C", "H", "H", "H", "H", "H", "H", "H", "H", "Si", "Si", "Ni", "Ni", "Ni", "Ni", "Si", "Si", "Si", "Si", "Ni", "Ni", "Ni", "Ni", "Si", "Si", "Si", "Si", "Ni", "Ni", "Ni", "Ni", "Si", "Si", "Si", "Si", "Ni", "Ni", "Ni", "Ni", "Si", "Si", "Si", "Si", "Ni", "Ni"], "cartesian_positions_angstrom": [[-1.498, 2.752, -13.178], [3.538, 2.752, -13.178], [-3.02, 4.532, -12.814], [2.016, 4.532, -12.814], [0.176, 2.753, -11.597], [0.176, 6.314, -11.597], [-1.303, 4.532, -11.259], [-1.303, 0.971, -11.259], [1.25, 0.974, -10.66], [1.25, 4.534, -10.66], [2.661, 2.752, -10.516], [-2.374, 2.752, -10.516], [0.006, 6.804, -7.822], [-1.245, 1.218, -7.823], [0.012, 3.236, -7.822], [-1.244, 4.782, -7.826], [1.28, 1.213, -7.816], [2.534, 3.239, -7.81], [1.267, 4.776, -7.819], [-2.512, 3.248, -7.808], [0.013, 6.215, -6.9], [0.011, 2.652, -6.896], [-1.249, 1.802, -6.898], [-1.245, 5.362, -6.899], [1.271, 5.362, -6.894], [2.532, 2.649, -6.89], [1.272, 1.803, -6.893], [-2.507, 2.652, -6.892], [0.011, 3.565, -5.668], [3.785, 4.452, -5.667], [-1.249, 4.452, -5.666], [2.525, 3.565, -5.664], [0.01, 0.006, -5.67], [-2.507, 3.563, -5.665], [-3.764, 4.451, -5.666], [1.268, 4.453, -5.665], [0.007, 2.672, -4.408], [0.004, 6.233, -4.411], [-1.251, 1.781, -4.405], [-1.254, 5.342, -4.405], [-2.513, 2.669, -4.407], [1.262, 5.342, -4.405], [2.524, 2.673, -4.407], [1.266, 1.782, -4.407], [-2.518, 3.561, -3.147], [1.259, 4.451, -3.147], [0.0, 0.0, -3.147], [-1.259, 4.451, -3.147], [0.0, 3.561, -3.147], [-1.259, 0.89, -3.147], [2.518, 3.561, -3.147], [1.259, 0.89, -3.147], [-1.259, 5.341, -1.888], [-2.518, 2.67, -1.888], [1.259, 1.78, -1.888], [0.0, 6.231, -1.888], [1.259, 5.341, -1.888], [0.0, 2.67, -1.888], [-1.259, 1.78, -1.888], [2.518, 2.67, -1.888], [0.0, 0.0, -0.629], [-1.259, 4.451, -0.629], [2.518, 3.561, -0.629], [1.259, 0.89, -0.629], [-2.518, 3.561, -0.629], [1.259, 4.451, -0.629], [0.0, 3.561, -0.629], [-1.259, 0.89, -0.629], [1.259, 1.78, 0.629], [0.0, 6.231, 0.629], [-1.259, 1.78, 0.629], [2.518, 2.67, 0.629], [-1.259, 5.341, 0.629], [-2.518, 2.67, 0.629], [1.259, 5.341, 0.629], [0.0, 2.67, 0.629], [2.518, 3.561, 1.888], [1.259, 0.89, 1.888], [0.0, 3.561, 1.888], [-1.259, 0.89, 1.888], [0.0, 0.0, 1.888], [-1.259, 4.451, 1.888], [-2.518, 3.561, 1.888], [1.259, 4.451, 1.888], [-1.259, 1.78, 3.147], [2.518, 2.67, 3.147], [1.259, 5.341, 3.147], [0.0, 2.67, 3.147], [1.259, 1.78, 3.147], [0.0, 6.231, 3.147], [-1.259, 5.341, 3.147], [-2.518, 2.67, 3.147], [-0.0, -0.002, 4.406], [-0.0, 3.562, 4.405], [1.26, 4.447, 4.402], [-2.517, 3.559, 4.406], [3.776, 4.447, 4.405], [2.518, 3.557, 4.406], [-3.777, 4.448, 4.404], [-1.259, 4.45, 4.403], [1.259, 5.338, 5.658], [-1.254, 1.78, 5.658], [0.003, 2.671, 5.66], [0.002, 6.23, 5.662], [-2.516, 2.665, 5.66], [1.258, 1.777, 5.661], [2.519, 2.665, 5.661], [-1.256, 5.339, 5.661], [-1.258, 0.892, 6.916], [1.262, 4.451, 6.916], [-2.514, 3.557, 6.915], [2.52, 3.559, 6.915], [1.263, 0.887, 6.918], [-1.256, 4.452, 6.919], [0.002, 3.56, 6.915], [0.001, -0.001, 6.918], [2.519, 2.668, 8.176], [-2.516, 2.668, 8.174], [1.262, 5.343, 8.176], [-1.256, 5.347, 8.177], [-1.256, 1.785, 8.177], [1.26, 1.784, 8.174], [0.005, 6.23, 8.18], [0.003, 2.67, 8.175], [2.522, 3.583, 9.402], [-1.255, 4.433, 9.405], [-2.514, 3.582, 9.401], [1.263, 4.434, 9.408], [-3.775, 4.432, 9.403], [3.779, 4.437, 9.408], [0.004, 3.58, 9.406], [-0.0, 0.019, 9.411], [-2.509, 2.982, 10.316], [2.528, 2.981, 10.315], [-1.255, 5.032, 10.322], [1.263, 1.461, 10.324], [1.265, 5.025, 10.328], [0.001, 2.992, 10.33], [-1.256, 1.472, 10.328], [-0.006, 6.546, 10.33], [-2.663, 3.455, 13.023], [2.372, 3.455, 13.023], [-1.256, 5.234, 13.15], [-1.256, 1.674, 13.15], [1.297, 1.675, 13.754], [1.297, 5.236, 13.754], [-0.182, 3.454, 14.089], [-0.182, 7.015, 14.089], [-2.016, 5.234, 15.307], [-2.016, 1.674, 15.307], [-3.538, 3.454, 15.67], [1.497, 3.454, 15.67], [4.036, 3.453, 16.36], [-0.999, 3.453, 16.36], [0.565, 1.674, 16.824], [0.565, 5.234, 16.824], [-2.687, 3.452, 17.883], [2.348, 3.452, 17.883], [-1.116, 5.231, 18.356], [-1.116, 1.671, 18.356], [1.402, 1.672, 19.022], [1.402, 5.232, 19.022], [-0.17, 7.012, 19.495], [-0.17, 3.452, 19.495], [-1.954, 5.23, 20.555], [-1.954, 1.67, 20.555], [-3.525, 3.449, 21.029], [1.511, 3.449, 21.029], [4.03, 3.449, 21.693], [-1.006, 3.449, 21.693], [0.564, 1.67, 22.166], [0.564, 5.23, 22.166], [-2.688, 3.448, 23.224], [2.348, 3.448, 23.225], [-1.122, 5.227, 23.69], [-1.122, 1.667, 23.69]]}, "structure_relaxed_in_r2scan": {"lattice_angstrom": [[5.035, 3.561, 0.0], [-5.035, 3.561, 0.0], [-2.09, -1.109, 37.46]], "species": ["Ni", "Ni", "Si", "Si", "Si", "Si", "Ni", "Ni", "Ni", "Ni", "Si", "Si", "H", "H", "H", "H", "H", "H", "H", "H", "C", "C", "C", "C", "C", "C", "C", "C", "C", "C", "C", "C", "C", "C", "C", "C", "C", "C", "C", "C", "C", "C", "C", "C", "C", "C", "C", "C", "C", "C", "C", "C", "C", "C", "C", "C", "C", "C", "C", "C", "C", "C", "C", "C", "C", "C", "C", "C", "C", "C", "C", "C", "C", "C", "C", "C", "C", "C", "C", "C", "C", "C", "C", "C", "C", "C", "C", "C", "C", "C", "C", "C", "C", "C", "C", "C", "C", "C", "C", "C", "C", "C", "C", "C", "C", "C", "C", "C", "C", "C", "C", "C", "C", "C", "C", "C", "C", "C", "C", "C", "C", "C", "C", "C", "C", "C", "C", "C", "C", "C", "C", "C", "H", "H", "H", "H", "H", "H", "H", "H", "Si", "Si", "Ni", "Ni", "Ni", "Ni", "Si", "Si", "Si", "Si", "Ni", "Ni", "Ni", "Ni", "Si", "Si", "Si", "Si", "Ni", "Ni", "Ni", "Ni", "Si", "Si", "Si", "Si", "Ni", "Ni", "Ni", "Ni", "Si", "Si", "Si", "Si", "Ni", "Ni"], "cartesian_positions_angstrom": [[-1.518, 2.776, -13.093], [3.518, 2.776, -13.093], [-3.035, 4.556, -12.785], [2.0, 4.556, -12.785], [0.153, 2.776, -11.504], [0.153, 6.337, -11.505], [-1.321, 4.556, -11.216], [-1.321, 0.996, -11.216], [1.24, 0.996, -10.62], [1.24, 4.557, -10.62], [2.638, 2.776, -10.545], [-2.398, 2.776, -10.544], [0.009, 6.797, -7.82], [-1.253, 1.208, -7.819], [0.008, 3.243, -7.82], [-1.253, 4.765, -7.822], [1.267, 1.214, -7.822], [2.524, 3.248, -7.814], [1.272, 4.766, -7.813], [-2.508, 3.244, -7.81], [0.004, 6.211, -6.898], [0.005, 2.653, -6.901], [-1.253, 1.797, -6.899], [-1.255, 5.356, -6.902], [1.267, 5.362, -6.893], [2.525, 2.651, -6.897], [1.266, 1.802, -6.897], [-2.51, 2.65, -6.891], [0.003, 3.563, -5.668], [3.781, 4.448, -5.666], [-1.256, 4.447, -5.67], [2.522, 3.564, -5.669], [0.004, 0.002, -5.667], [-2.517, 3.566, -5.664], [-3.775, 4.449, -5.667], [1.262, 4.444, -5.665], [0.003, 2.671, -4.408], [-0.001, 6.231, -4.406], [-1.258, 1.78, -4.405], [-1.259, 5.338, -4.407], [-2.518, 2.671, -4.405], [1.258, 5.341, -4.406], [2.519, 2.673, -4.406], [1.261, 1.78, -4.405], [-2.518, 3.561, -3.147], [1.259, 4.451, -3.147], [0.0, 0.0, -3.147], [-1.259, 4.451, -3.147], [0.0, 3.561, -3.147], [-1.259, 0.89, -3.147], [2.518, 3.561, -3.147], [1.259, 0.89, -3.147], [-1.259, 5.341, -1.888], [-2.518, 2.67, -1.888], [1.259, 1.78, -1.888], [0.0, 6.231, -1.888], [1.259, 5.341, -1.888], [0.0, 2.67, -1.888], [-1.259, 1.78, -1.888], [2.518, 2.67, -1.888], [0.0, 0.0, -0.629], [-1.259, 4.451, -0.629], [2.518, 3.561, -0.629], [1.259, 0.89, -0.629], [-2.518, 3.561, -0.629], [1.259, 4.451, -0.629], [0.0, 3.561, -0.629], [-1.259, 0.89, -0.629], [1.259, 1.78, 0.629], [0.0, 6.231, 0.629], [-1.259, 1.78, 0.629], [2.518, 2.67, 0.629], [-1.259, 5.341, 0.629], [-2.518, 2.67, 0.629], [1.259, 5.341, 0.629], [0.0, 2.67, 0.629], [2.518, 3.561, 1.888], [1.259, 0.89, 1.888], [0.0, 3.561, 1.888], [-1.259, 0.89, 1.888], [0.0, 0.0, 1.888], [-1.259, 4.451, 1.888], [-2.518, 3.561, 1.888], [1.259, 4.451, 1.888], [-1.259, 1.78, 3.147], [2.518, 2.67, 3.147], [1.259, 5.341, 3.147], [0.0, 2.67, 3.147], [1.259, 1.78, 3.147], [0.0, 6.231, 3.147], [-1.259, 5.341, 3.147], [-2.518, 2.67, 3.147], [0.004, 0.002, 4.403], [-0.0, 3.56, 4.409], [1.259, 4.45, 4.404], [-2.513, 3.563, 4.405], [3.778, 4.448, 4.407], [2.518, 3.561, 4.405], [-3.773, 4.452, 4.407], [-1.256, 4.454, 4.406], [1.258, 5.342, 5.662], [-1.26, 1.782, 5.663], [0.0, 2.668, 5.666], [-0.0, 6.232, 5.661], [-2.518, 2.671, 5.662], [1.261, 1.781, 5.665], [2.518, 2.674, 5.665], [-1.259, 5.344, 5.665], [-1.255, 0.892, 6.921], [1.256, 4.451, 6.918], [-2.516, 3.559, 6.921], [2.519, 3.565, 6.922], [1.262, 0.891, 6.922], [-1.257, 4.45, 6.92], [0.001, 3.557, 6.925], [0.003, 0.002, 6.919], [2.522, 2.666, 8.179], [-2.519, 2.667, 8.182], [1.259, 5.342, 8.18], [-1.254, 5.344, 8.182], [-1.26, 1.785, 8.182], [1.262, 1.785, 8.182], [0.003, 6.229, 8.18], [0.0, 2.664, 8.185], [2.519, 3.581, 9.406], [-1.259, 4.433, 9.413], [-2.516, 3.58, 9.412], [1.259, 4.433, 9.413], [-3.773, 4.436, 9.415], [3.778, 4.43, 9.41], [-0.001, 3.579, 9.413], [0.003, 0.021, 9.41], [-2.514, 2.982, 10.327], [2.523, 2.98, 10.32], [-1.26, 5.028, 10.334], [1.267, 1.467, 10.333], [1.259, 5.024, 10.332], [-0.0, 2.987, 10.332], [-1.259, 1.461, 10.333], [0.003, 6.548, 10.327], [-2.658, 3.444, 13.085], [2.378, 3.444, 13.085], [-1.26, 5.224, 13.164], [-1.26, 1.663, 13.163], [1.302, 1.664, 13.758], [1.302, 5.224, 13.758], [-0.173, 3.444, 14.048], [-0.173, 7.004, 14.048], [-2.021, 5.225, 15.328], [-2.021, 1.665, 15.328], [-3.539, 3.445, 15.637], [1.497, 3.445, 15.637], [4.034, 3.445, 16.347], [-1.002, 3.445, 16.347], [0.572, 1.665, 16.793], [0.572, 5.225, 16.793], [-2.68, 3.446, 17.869], [2.356, 3.446, 17.869], [-1.103, 5.226, 18.33], [-1.103, 1.665, 18.33], [1.412, 1.666, 19.006], [1.412, 5.226, 19.006], [-0.162, 7.006, 19.459], [-0.162, 3.446, 19.459], [-1.949, 5.227, 20.546], [-1.949, 1.666, 20.546], [-3.523, 3.446, 20.999], [1.513, 3.446, 20.999], [4.028, 3.446, 21.676], [-1.008, 3.446, 21.676], [0.569, 1.666, 22.136], [0.569, 5.227, 22.136], [-2.683, 3.446, 23.212], [2.353, 3.446, 23.212], [-1.109, 5.227, 23.657], [-1.109, 1.666, 23.657]]}}, {"contact_face": "(001)", "contact_strains_percent": [6.4, -1.4], "area_angstrom2": 53.8, "formula": "C156H24Ni36Si36", "electron_barrier_eV": 4.96, "hole_barrier_eV": 0.34, "interface_energy_J_per_m2": 0.74, "rough_electron_barriers_at_the_semiconductors_upper_and_lower_faces_from_the_field_in_its_middle_eV": [4.9, 5.02], "k_mesh": [4, 4, 1], "largest_force_eV_per_angstrom": 0.173, "relaxation_settled": true, "thickest_mixed_layer_angstrom": 0.0, "contact_atoms": 72, "contact_atoms_over_3.6_angstrom_from_the_semiconductors": 72, "structure_from_the_learned_potential": {"lattice_angstrom": [[5.035, 3.561, 0.0], [-5.035, 7.121, 0.0], [-1.634, 3.62, 36.475]], "species": ["Ni", "Ni", "Ni", "Si", "Si", "Si", "Si", "Si", "Si", "Ni", "Ni", "Ni", "Ni", "Ni", "Ni", "Si", "Si", "Si", "H", "H", "H", "H", "H", "H", "H", "H", "H", "H", "H", "H", "C", "C", "C", "C", "C", "C", "C", "C", "C", "C", "C", "C", "C", "C", "C", "C", "C", "C", "C", "C", "C", "C", "C", "C", "C", "C", "C", "C", "C", "C", "C", "C", "C", "C", "C", "C", "C", "C", "C", "C", "C", "C", "C", "C", "C", "C", "C", "C", "C", "C", "C", "C", "C", "C", "C", "C", "C", "C", "C", "C", "C", "C", "C", "C", "C", "C", "C", "C", "C", "C", "C", "C", "C", "C", "C", "C", "C", "C", "C", "C", "C", "C", "C", "C", "C", "C", "C", "C", "C", "C", "C", "C", "C", "C", "C", "C", "C", "C", "C", "C", "C", "C", "C", "C", "C", "C", "C", "C", "C", "C", "C", "C", "C", "C", "C", "C", "C", "C", "C", "C", "C", "C", "C", "C", "C", "C", "C", "C", "C", "C", "C", "C", "C", "C", "C", "C", "C", "C", "C", "C", "C", "C", "C", "C", "C", "C", "C", "C", "C", "C", "C", "C", "C", "C", "C", "C", "H", "H", "H", "H", "H", "H", "H", "H", "H", "H", "H", "H", "Si", "Si", "Si", "Ni", "Ni", "Ni", "Ni", "Ni", "Ni", "Si", "Si", "Si", "Si", "Si", "Si", "Ni", "Ni", "Ni", "Ni", "Ni", "Ni", "Si", "Si", "Si", "Si", "Si", "Si", "Ni", "Ni", "Ni", "Ni", "Ni", "Ni", "Si", "Si", "Si", "Si", "Si", "Si", "Ni", "Ni", "Ni", "Ni", "Ni", "Ni", "Si", "Si", "Si", "Si", "Si", "Si", "Ni", "Ni", "Ni"], "cartesian_positions_angstrom": [[-0.389, 9.354, -13.289], [-2.072, 4.606, -13.281], [1.286, 3.419, -13.278], [-2.576, 8.514, -12.922], [-0.902, 2.578, -12.92], [0.777, 7.324, -12.914], [0.171, 0.25, -11.711], [-1.518, 6.194, -11.707], [1.842, 5.001, -11.698], [3.042, 3.012, -11.368], [-0.336, 4.204, -11.366], [1.348, 8.942, -11.362], [-1.15, 1.851, -10.766], [-2.834, 7.796, -10.767], [0.516, 6.606, -10.758], [0.997, 2.602, -10.663], [-2.367, 3.775, -10.613], [-0.684, 8.533, -10.592], [1.258, 4.77, -7.815], [0.0, 10.371, -7.815], [2.523, 3.238, -7.813], [0.002, 6.812, -7.806], [-2.522, 6.807, -7.813], [3.777, 4.781, -7.817], [1.258, 8.325, -7.814], [-1.255, 4.768, -7.812], [2.518, 6.815, -7.802], [-0.005, 3.247, -7.808], [1.266, 1.204, -7.806], [-1.252, 8.319, -7.803], [1.261, 5.363, -6.895], [-1.26, 1.805, -6.892], [0.001, 9.773, -6.898], [2.519, 2.648, -6.892], [0.0, 6.212, -6.891], [-2.517, 6.208, -6.898], [-3.776, 5.359, -6.897], [-1.257, 5.36, -6.893], [2.518, 6.216, -6.888], [-1.257, 8.922, -6.891], [-0.002, 2.653, -6.891], [1.258, 1.8, -6.89], [1.261, 4.45, -5.667], [2.518, 3.564, -5.666], [-0.002, 7.126, -5.664], [-2.519, 7.122, -5.668], [3.778, 4.449, -5.665], [1.258, 8.007, -5.669], [-1.256, 4.449, -5.663], [5.036, 3.562, -5.666], [-1.261, 8.008, -5.666], [0.003, 3.565, -5.666], [-2.516, 3.565, -5.66], [-3.777, 8.008, -5.663], [1.255, 5.34, -4.405], [-2.518, 6.231, -4.406], [2.519, 2.672, -4.405], [-1.256, 5.344, -4.404], [0.002, 6.234, -4.405], [-3.774, 5.337, -4.408], [-1.258, 8.901, -4.406], [0.003, 9.79, -4.404], [-0.001, 2.673, -4.406], [2.512, 6.23, -4.403], [3.774, 5.344, -4.403], [1.26, 1.782, -4.404], [-2.518, 7.121, -3.147], [1.259, 8.011, -3.147], [2.518, 3.561, -3.147], [-3.777, 8.011, -3.147], [0.0, 3.561, -3.147], [3.777, 4.451, -3.147], [0.0, 7.121, -3.147], [-1.259, 4.451, -3.147], [0.0, 0.0, -3.147], [-1.259, 8.011, -3.147], [-2.518, 3.561, -3.147], [1.259, 4.451, -3.147], [-1.259, 8.902, -1.888], [-2.518, 6.231, -1.888], [3.777, 5.341, -1.888], [2.518, 2.67, -1.888], [1.259, 5.341, -1.888], [0.0, 2.67, -1.888], [-3.777, 5.341, -1.888], [0.0, 6.231, -1.888], [1.259, 1.78, -1.888], [0.0, 9.792, -1.888], [-1.259, 5.341, -1.888], [2.518, 6.231, -1.888], [0.0, 0.0, -0.629], [-1.259, 8.011, -0.629], [0.0, 3.561, -0.629], [3.777, 4.451, -0.629], [-2.518, 3.561, -0.629], [1.259, 4.451, -0.629], [-2.518, 7.121, -0.629], [1.259, 8.011, -0.629], [2.518, 3.561, -0.629], [1.259, 0.89, -0.629], [0.0, 7.121, -0.629], [-1.259, 4.451, -0.629], [1.259, 1.78, 0.629], [0.0, 9.792, 0.629], [1.259, 5.341, 0.629], [0.0, 2.67, 0.629], [-1.259, 5.341, 0.629], [2.518, 6.231, 0.629], [-1.259, 8.902, 0.629], [-2.518, 6.231, 0.629], [-1.259, 1.78, 0.629], [2.518, 2.67, 0.629], [-3.777, 5.341, 0.629], [0.0, 6.231, 0.629], [2.518, 3.561, 1.888], [1.259, 0.89, 1.888], [-2.518, 3.561, 1.888], [1.259, 4.451, 1.888], [0.0, 7.121, 1.888], [-1.259, 4.451, 1.888], [0.0, 0.0, 1.888], [-1.259, 8.011, 1.888], [0.0, 3.561, 1.888], [3.777, 4.451, 1.888], [-2.518, 7.121, 1.888], [1.259, 8.011, 1.888], [-1.259, 1.78, 3.147], [2.518, 2.67, 3.147], [-1.259, 5.341, 3.147], [2.518, 6.231, 3.147], [-3.777, 5.341, 3.147], [0.0, 6.231, 3.147], [1.259, 1.78, 3.147], [0.0, 9.792, 3.147], [1.259, 5.341, 3.147], [0.0, 2.67, 3.147], [-1.259, 8.902, 3.147], [-2.518, 6.231, 3.147], [-2.515, 3.56, 4.406], [2.514, 3.566, 4.403], [-0.002, 7.127, 4.403], [0.001, 3.56, 4.407], [3.772, 4.457, 4.406], [-3.776, 8.013, 4.404], [-2.518, 7.123, 4.406], [-1.262, 8.015, 4.404], [1.255, 4.455, 4.406], [1.261, 8.012, 4.404], [-0.004, 0.008, 4.402], [-1.257, 4.451, 4.404], [2.518, 6.23, 5.665], [3.779, 5.342, 5.666], [0.002, 2.67, 5.665], [2.517, 2.676, 5.663], [1.256, 5.343, 5.665], [-0.0, 6.234, 5.66], [-3.775, 5.343, 5.66], [-2.516, 6.232, 5.664], [0.0, 9.791, 5.657], [-1.261, 8.905, 5.66], [1.261, 1.78, 5.663], [-1.257, 5.343, 5.661], [-0.001, 3.566, 6.921], [-0.002, 7.126, 6.92], [3.778, 4.446, 6.925], [2.515, 3.569, 6.924], [-2.52, 3.568, 6.921], [0.001, 0.004, 6.917], [1.257, 8.012, 6.92], [-3.777, 8.01, 6.924], [-2.517, 7.128, 6.922], [-1.259, 8.013, 6.92], [1.256, 4.45, 6.926], [-1.259, 4.449, 6.92], [0.005, 2.651, 8.145], [2.522, 2.655, 8.149], [-3.779, 5.364, 8.148], [1.266, 1.798, 8.156], [-0.004, 6.22, 8.153], [-1.259, 1.804, 8.151], [-0.001, 9.78, 8.149], [2.517, 6.219, 8.149], [-1.257, 8.921, 8.152], [-2.519, 6.217, 8.151], [-1.261, 5.362, 8.15], [1.257, 5.366, 8.155], [0.004, 3.249, 9.06], [1.261, 8.325, 9.062], [2.524, 3.249, 9.068], [1.27, 1.206, 9.076], [-0.003, 6.812, 9.072], [-1.254, 8.315, 9.063], [2.52, 6.813, 9.066], [-2.523, 6.803, 9.075], [3.777, 4.766, 9.067], [-1.258, 4.759, 9.065], [0.0, 10.372, 9.069], [1.258, 4.767, 9.07], [-0.031, 2.603, 11.828], [-1.711, 8.53, 11.836], [1.649, 7.344, 11.85], [-1.242, 4.523, 11.954], [2.118, 3.333, 11.96], [0.438, 9.268, 11.967], [1.286, 0.992, 12.559], [2.973, 5.737, 12.566], [-0.39, 6.926, 12.564], [0.796, 4.938, 12.9], [-2.561, 6.128, 12.903], [4.153, 3.751, 12.905], [1.863, 2.614, 14.115], [-1.492, 3.803, 14.114], [0.185, 8.548, 14.12], [1.356, 6.522, 14.48], [-2.002, 7.71, 14.481], [-0.322, 1.774, 14.482], [0.525, 4.168, 15.171], [3.881, 2.98, 15.173], [-2.831, 5.354, 15.173], [-0.632, 6.238, 15.637], [2.725, 5.051, 15.637], [-3.99, 7.424, 15.638], [1.641, 7.325, 16.697], [-0.038, 2.578, 16.696], [-1.718, 8.512, 16.697], [0.485, 9.398, 17.168], [-1.193, 4.652, 17.169], [2.163, 3.465, 17.168], [-0.352, 7.025, 17.834], [3.005, 5.838, 17.835], [1.326, 1.09, 17.834], [0.801, 4.951, 18.307], [4.157, 3.763, 18.307], [-2.557, 6.138, 18.308], [0.207, 8.609, 19.366], [-1.47, 3.862, 19.367], [1.887, 2.675, 19.366], [1.361, 6.536, 19.841], [-0.316, 1.787, 19.839], [-1.997, 7.722, 19.842], [0.525, 4.162, 20.505], [3.88, 2.974, 20.506], [-2.834, 5.349, 20.506], [-0.631, 6.239, 20.98], [2.726, 5.05, 20.978], [-3.99, 7.423, 20.982], [1.64, 7.325, 22.038], [-0.036, 2.577, 22.035], [-1.718, 8.511, 22.038], [0.482, 9.392, 22.506], [-1.192, 4.647, 22.499], [2.164, 3.46, 22.503]]}, "structure_relaxed_in_r2scan": {"lattice_angstrom": [[5.035, 3.561, 0.0], [-5.035, 7.121, 0.0], [-1.626, 3.642, 36.453]], "species": ["Ni", "Ni", "Ni", "Si", "Si", "Si", "Si", "Si", "Si", "Ni", "Ni", "Ni", "Ni", "Ni", "Ni", "Si", "Si", "Si", "H", "H", "H", "H", "H", "H", "H", "H", "H", "H", "H", "H", "C", "C", "C", "C", "C", "C", "C", "C", "C", "C", "C", "C", "C", "C", "C", "C", "C", "C", "C", "C", "C", "C", "C", "C", "C", "C", "C", "C", "C", "C", "C", "C", "C", "C", "C", "C", "C", "C", "C", "C", "C", "C", "C", "C", "C", "C", "C", "C", "C", "C", "C", "C", "C", "C", "C", "C", "C", "C", "C", "C", "C", "C", "C", "C", "C", "C", "C", "C", "C", "C", "C", "C", "C", "C", "C", "C", "C", "C", "C", "C", "C", "C", "C", "C", "C", "C", "C", "C", "C", "C", "C", "C", "C", "C", "C", "C", "C", "C", "C", "C", "C", "C", "C", "C", "C", "C", "C", "C", "C", "C", "C", "C", "C", "C", "C", "C", "C", "C", "C", "C", "C", "C", "C", "C", "C", "C", "C", "C", "C", "C", "C", "C", "C", "C", "C", "C", "C", "C", "C", "C", "C", "C", "C", "C", "C", "C", "C", "C", "C", "C", "C", "C", "C", "C", "C", "C", "H", "H", "H", "H", "H", "H", "H", "H", "H", "H", "H", "H", "Si", "Si", "Si", "Ni", "Ni", "Ni", "Ni", "Ni", "Ni", "Si", "Si", "Si", "Si", "Si", "Si", "Ni", "Ni", "Ni", "Ni", "Ni", "Ni", "Si", "Si", "Si", "Si", "Si", "Si", "Ni", "Ni", "Ni", "Ni", "Ni", "Ni", "Si", "Si", "Si", "Si", "Si", "Si", "Ni", "Ni", "Ni", "Ni", "Ni", "Ni", "Si", "Si", "Si", "Si", "Si", "Si", "Ni", "Ni", "Ni"], "cartesian_positions_angstrom": [[-0.403, 9.35, -13.245], [-2.084, 4.603, -13.243], [1.274, 3.416, -13.243], [-2.586, 8.502, -12.9], [-0.909, 2.569, -12.9], [0.77, 7.314, -12.896], [0.164, 0.24, -11.662], [-1.519, 6.178, -11.662], [1.837, 4.991, -11.659], [3.03, 3.01, -11.354], [-0.334, 4.197, -11.35], [1.348, 8.941, -11.348], [-1.159, 1.855, -10.754], [-2.836, 7.792, -10.751], [0.516, 6.605, -10.747], [0.993, 2.598, -10.689], [-2.366, 3.782, -10.665], [-0.686, 8.536, -10.664], [1.262, 4.77, -7.814], [0.001, 10.367, -7.819], [2.521, 3.239, -7.819], [0.001, 6.804, -7.819], [-2.52, 6.804, -7.82], [3.781, 4.772, -7.824], [1.256, 8.327, -7.812], [-1.265, 4.767, -7.815], [2.511, 6.806, -7.809], [0.005, 3.245, -7.816], [1.267, 1.202, -7.819], [-1.25, 8.323, -7.814], [1.26, 5.362, -6.897], [-1.255, 1.802, -6.901], [-0.001, 9.774, -6.901], [2.519, 2.65, -6.899], [-0.0, 6.211, -6.898], [-2.521, 6.212, -6.899], [-3.778, 5.36, -6.897], [-1.262, 5.361, -6.898], [2.518, 6.211, -6.892], [-1.257, 8.919, -6.897], [0.006, 2.652, -6.898], [1.263, 1.796, -6.901], [1.262, 4.448, -5.668], [2.52, 3.562, -5.67], [0.0, 7.125, -5.67], [-2.516, 7.124, -5.669], [3.777, 4.448, -5.67], [1.258, 8.008, -5.669], [-1.258, 4.447, -5.669], [5.037, 3.564, -5.669], [-1.258, 8.008, -5.666], [0.002, 3.564, -5.669], [-2.518, 3.566, -5.667], [-3.775, 8.007, -5.67], [1.259, 5.34, -4.406], [-2.518, 6.232, -4.406], [2.519, 2.67, -4.406], [-1.26, 5.339, -4.408], [-0.001, 6.231, -4.408], [-3.777, 5.339, -4.407], [-1.257, 8.9, -4.405], [-0.0, 9.793, -4.407], [0.003, 2.67, -4.407], [2.517, 6.232, -4.407], [3.777, 5.342, -4.407], [1.261, 1.778, -4.407], [-2.518, 7.121, -3.147], [1.259, 8.011, -3.147], [2.518, 3.561, -3.147], [-3.777, 8.011, -3.147], [0.0, 3.561, -3.147], [3.777, 4.451, -3.147], [0.0, 7.121, -3.147], [-1.259, 4.451, -3.147], [0.0, 0.0, -3.147], [-1.259, 8.011, -3.147], [-2.518, 3.561, -3.147], [1.259, 4.451, -3.147], [-1.259, 8.902, -1.888], [-2.518, 6.231, -1.888], [3.777, 5.341, -1.888], [2.518, 2.67, -1.888], [1.259, 5.341, -1.888], [0.0, 2.67, -1.888], [-3.777, 5.341, -1.888], [0.0, 6.231, -1.888], [1.259, 1.78, -1.888], [0.0, 9.792, -1.888], [-1.259, 5.341, -1.888], [2.518, 6.231, -1.888], [0.0, 0.0, -0.629], [-1.259, 8.011, -0.629], [0.0, 3.561, -0.629], [3.777, 4.451, -0.629], [-2.518, 3.561, -0.629], [1.259, 4.451, -0.629], [-2.518, 7.121, -0.629], [1.259, 8.011, -0.629], [2.518, 3.561, -0.629], [1.259, 0.89, -0.629], [0.0, 7.121, -0.629], [-1.259, 4.451, -0.629], [1.259, 1.78, 0.629], [0.0, 9.792, 0.629], [1.259, 5.341, 0.629], [0.0, 2.67, 0.629], [-1.259, 5.341, 0.629], [2.518, 6.231, 0.629], [-1.259, 8.902, 0.629], [-2.518, 6.231, 0.629], [-1.259, 1.78, 0.629], [2.518, 2.67, 0.629], [-3.777, 5.341, 0.629], [0.0, 6.231, 0.629], [2.518, 3.561, 1.888], [1.259, 0.89, 1.888], [-2.518, 3.561, 1.888], [1.259, 4.451, 1.888], [0.0, 7.121, 1.888], [-1.259, 4.451, 1.888], [0.0, 0.0, 1.888], [-1.259, 8.011, 1.888], [0.0, 3.561, 1.888], [3.777, 4.451, 1.888], [-2.518, 7.121, 1.888], [1.259, 8.011, 1.888], [-1.259, 1.78, 3.147], [2.518, 2.67, 3.147], [-1.259, 5.341, 3.147], [2.518, 6.231, 3.147], [-3.777, 5.341, 3.147], [0.0, 6.231, 3.147], [1.259, 1.78, 3.147], [0.0, 9.792, 3.147], [1.259, 5.341, 3.147], [0.0, 2.67, 3.147], [-1.259, 8.902, 3.147], [-2.518, 6.231, 3.147], [-2.518, 3.561, 4.407], [2.518, 3.561, 4.407], [0.003, 7.121, 4.407], [0.001, 3.561, 4.407], [3.776, 4.451, 4.406], [-3.777, 8.011, 4.407], [-2.516, 7.12, 4.408], [-1.257, 8.011, 4.405], [1.259, 4.451, 4.407], [1.26, 8.013, 4.405], [-0.001, -0.0, 4.408], [-1.259, 4.45, 4.407], [2.518, 6.232, 5.666], [3.777, 5.339, 5.665], [0.0, 2.67, 5.666], [2.519, 2.67, 5.667], [1.259, 5.34, 5.666], [-0.0, 6.233, 5.668], [-3.774, 5.338, 5.666], [-2.517, 6.231, 5.667], [0.002, 9.791, 5.666], [-1.256, 8.899, 5.666], [1.26, 1.778, 5.666], [-1.258, 5.338, 5.667], [0.001, 3.563, 6.929], [0.002, 7.122, 6.932], [3.777, 4.448, 6.928], [2.518, 3.564, 6.931], [-2.516, 3.561, 6.929], [0.0, 0.002, 6.929], [1.26, 8.007, 6.93], [-3.776, 8.008, 6.929], [-2.517, 7.121, 6.932], [-1.258, 8.008, 6.93], [1.258, 4.449, 6.93], [-1.259, 4.447, 6.932], [0.001, 2.65, 8.158], [2.519, 2.65, 8.164], [-3.774, 5.358, 8.161], [1.26, 1.798, 8.161], [-0.002, 6.214, 8.166], [-1.26, 1.801, 8.159], [0.003, 9.772, 8.162], [2.516, 6.214, 8.162], [-1.256, 8.921, 8.16], [-2.517, 6.212, 8.167], [-1.259, 5.359, 8.165], [1.257, 5.36, 8.162], [0.001, 3.243, 9.077], [1.265, 8.324, 9.078], [2.518, 3.24, 9.088], [1.261, 1.205, 9.078], [-0.002, 6.804, 9.086], [-1.25, 8.323, 9.076], [2.517, 6.805, 9.08], [-2.516, 6.799, 9.088], [3.776, 4.771, 9.079], [-1.259, 4.766, 9.087], [0.002, 10.362, 9.083], [1.256, 4.769, 9.082], [-0.032, 2.586, 11.883], [-1.71, 8.517, 11.881], [1.647, 7.331, 11.892], [-1.238, 4.513, 11.962], [2.121, 3.325, 11.961], [0.442, 9.259, 11.967], [1.291, 0.987, 12.56], [2.971, 5.733, 12.566], [-0.388, 6.921, 12.565], [0.8, 4.94, 12.872], [-2.558, 6.128, 12.875], [4.157, 3.753, 12.875], [1.869, 2.614, 14.11], [-1.488, 3.802, 14.112], [0.19, 8.548, 14.114], [1.365, 6.513, 14.458], [-1.993, 7.701, 14.458], [-0.313, 1.766, 14.458], [0.525, 4.161, 15.156], [3.881, 2.974, 15.156], [-2.832, 5.348, 15.157], [-0.62, 6.242, 15.628], [2.738, 5.055, 15.628], [-3.977, 7.429, 15.629], [1.639, 7.326, 16.675], [-0.039, 2.579, 16.674], [-1.718, 8.513, 16.675], [0.488, 9.411, 17.157], [-1.19, 4.664, 17.157], [2.166, 3.477, 17.157], [-0.35, 7.037, 17.83], [3.007, 5.85, 17.83], [1.328, 1.102, 17.83], [0.798, 4.951, 18.305], [4.155, 3.764, 18.305], [-2.559, 6.138, 18.305], [0.214, 8.62, 19.364], [-1.464, 3.873, 19.364], [1.893, 2.686, 19.363], [1.363, 6.535, 19.838], [-0.316, 1.787, 19.838], [-1.995, 7.721, 19.838], [0.525, 4.16, 20.511], [3.881, 2.973, 20.51], [-2.832, 5.347, 20.511], [-0.627, 6.245, 20.993], [2.731, 5.058, 20.993], [-3.984, 7.432, 20.993], [1.632, 7.329, 22.04], [-0.046, 2.582, 22.039], [-1.725, 8.516, 22.039], [0.487, 9.41, 22.511], [-1.19, 4.663, 22.51], [2.167, 3.475, 22.51]]}}, {"contact_face": "(101)", "contact_strains_percent": [6.4, -0.0], "area_angstrom2": 53.8, "formula": "C168H24Ni27Si28", "electron_barrier_eV": 4.88, "hole_barrier_eV": 0.42, "interface_energy_J_per_m2": 0.85, "k_mesh": [4, 4, 1], "largest_force_eV_per_angstrom": 0.305, "relaxation_settled": true, "thickest_mixed_layer_angstrom": 0.0, "contact_atoms": 55, "contact_atoms_over_3.6_angstrom_from_the_semiconductors": 54, "structure_from_the_learned_potential": {"lattice_angstrom": [[0.0, 7.121, 0.0], [-7.553, 0.0, 0.0], [-1.975, -2.37, 34.925]], "species": ["Si", "Si", "Si", "Si", "Ni", "Ni", "Ni", "Ni", "Ni", "Si", "Si", "Si", "Si", "H", "H", "H", "H", "H", "H", "H", "H", "H", "H", "H", "H", "C", "C", "C", "C", "C", "C", "C", "C", "C", "C", "C", "C", "C", "C", "C", "C", "C", "C", "C", "C", "C", "C", "C", "C", "C", "C", "C", "C", "C", "C", "C", "C", "C", "C", "C", "C", "C", "C", "C", "C", "C", "C", "C", "C", "C", "C", "C", "C", "C", "C", "C", "C", "C", "C", "C", "C", "C", "C", "C", "C", "C", "C", "C", "C", "C", "C", "C", "C", "C", "C", "C", "C", "C", "C", "C", "C", "C", "C", "C", "C", "C", "C", "C", "C", "C", "C", "C", "C", "C", "C", "C", "C", "C", "C", "C", "C", "C", "C", "C", "C", "C", "C", "C", "C", "C", "C", "C", "C", "C", "C", "C", "C", "C", "C", "C", "C", "C", "C", "C", "C", "C", "C", "C", "C", "C", "C", "C", "C", "C", "C", "C", "C", "C", "C", "C", "C", "C", "C", "C", "C", "C", "C", "C", "C", "C", "C", "C", "C", "C", "C", "C", "C", "C", "C", "C", "C", "C", "C", "C", "C", "C", "C", "C", "C", "C", "C", "C", "C", "H", "H", "H", "H", "H", "H", "H", "H", "H", "H", "H", "H", "Ni", "Si", "Si", "Si", "Ni", "Ni", "Ni", "Si", "Ni", "Ni", "Si", "Si", "Si", "Si", "Si", "Si", "Ni", "Ni", "Ni", "Ni", "Ni", "Ni", "Ni", "Ni", "Si", "Si", "Si", "Si", "Si", "Si", "Si", "Si", "Ni", "Ni", "Ni", "Ni", "Ni", "Ni", "Ni", "Ni", "Si", "Si"], "cartesian_positions_angstrom": [[-1.018, 5.46, -14.087], [-1.235, 1.899, -14.017], [-6.509, 7.213, -13.34], [-6.507, 3.71, -13.341], [-2.825, 5.46, -12.759], [-5.242, 1.899, -12.62], [-5.274, 5.461, -12.575], [-1.178, 7.258, -12.554], [-1.177, 3.661, -12.554], [-3.627, 0.338, -12.52], [-3.632, 3.464, -12.509], [-7.452, 1.898, -11.854], [-7.489, 5.46, -11.777], [-3.786, 1.468, -9.074], [-2.534, 2.994, -9.08], [-3.785, 5.025, -9.071], [-2.52, 6.555, -9.075], [-1.261, 5.024, -9.072], [-0.017, 2.99, -9.063], [-1.262, 1.466, -9.063], [-5.042, 2.983, -9.074], [-6.301, 1.466, -9.066], [-5.046, 6.549, -9.071], [-0.012, 6.553, -9.072], [-6.298, 5.027, -9.066], [-3.787, 0.876, -8.155], [-3.788, 4.434, -8.152], [-5.044, 0.016, -8.15], [-2.525, 0.021, -8.153], [-5.047, 3.58, -8.158], [-2.531, 3.577, -8.156], [-0.011, 0.017, -8.15], [-6.306, 4.435, -8.148], [-1.266, 0.873, -8.146], [-6.304, 0.869, -8.15], [-0.011, 3.584, -8.147], [-1.27, 4.436, -8.151], [-6.304, 5.348, -6.923], [-1.27, 5.348, -6.922], [-0.006, 2.668, -6.921], [-3.785, 5.349, -6.923], [-5.044, 6.228, -6.919], [-2.529, 6.232, -6.92], [-0.01, 6.233, -6.917], [-6.299, 1.783, -6.921], [-5.04, 2.672, -6.924], [-1.266, 1.787, -6.919], [-3.785, 1.784, -6.921], [-2.527, 2.667, -6.923], [-2.527, 0.002, -5.66], [-1.261, 4.45, -5.666], [-0.0, 3.56, -5.662], [-5.039, 3.563, -5.66], [-0.011, -0.003, -5.656], [-6.305, 0.886, -5.662], [-5.046, 7.117, -5.659], [-6.298, 4.457, -5.664], [-2.521, 3.558, -5.663], [-3.778, 4.455, -5.665], [-1.267, 0.891, -5.663], [-3.789, 0.889, -5.665], [-1.261, 5.339, -4.408], [-5.04, 2.669, -4.404], [-2.521, 6.228, -4.405], [-0.008, 2.67, -4.404], [-0.002, 6.228, -4.402], [-6.301, 1.778, -4.405], [-2.521, 2.672, -4.401], [-5.037, 6.229, -4.402], [-3.78, 5.339, -4.402], [-6.296, 5.341, -4.404], [-3.779, 1.778, -4.406], [-1.264, 1.777, -4.403], [0.0, 0.0, -3.147], [-1.259, 4.451, -3.147], [0.0, 3.561, -3.147], [-1.259, 0.89, -3.147], [-5.036, 0.0, -3.147], [-6.294, 4.451, -3.147], [-5.036, 3.561, -3.147], [-6.294, 0.89, -3.147], [-2.518, 0.0, -3.147], [-3.777, 4.451, -3.147], [-2.518, 3.561, -3.147], [-3.777, 0.89, -3.147], [-6.294, 1.78, -1.888], [0.0, 6.231, -1.888], [-6.294, 5.341, -1.888], [0.0, 2.67, -1.888], [-3.777, 1.78, -1.888], [-5.036, 6.231, -1.888], [-3.777, 5.341, -1.888], [-5.036, 2.67, -1.888], [-1.259, 1.78, -1.888], [-2.518, 6.231, -1.888], [-1.259, 5.341, -1.888], [-2.518, 2.67, -1.888], [-5.036, 3.561, -0.629], [-6.294, 0.89, -0.629], [-5.036, 0.0, -0.629], [-6.294, 4.451, -0.629], [-2.518, 3.561, -0.629], [-3.777, 0.89, -0.629], [-2.518, 0.0, -0.629], [-3.777, 4.451, -0.629], [0.0, 3.561, -0.629], [-1.259, 0.89, -0.629], [0.0, 0.0, -0.629], [-1.259, 4.451, -0.629], [-3.777, 5.341, 0.629], [-5.036, 2.67, 0.629], [-3.777, 1.78, 0.629], [-5.036, 6.231, 0.629], [-1.259, 5.341, 0.629], [-2.518, 2.67, 0.629], [-1.259, 1.78, 0.629], [-2.518, 6.231, 0.629], [-6.294, 5.341, 0.629], [-7.553, 2.67, 0.629], [-6.294, 1.78, 0.629], [-7.553, 6.231, 0.629], [-2.518, 0.0, 1.888], [-3.777, 4.451, 1.888], [-2.518, 3.561, 1.888], [-3.777, 0.89, 1.888], [0.0, 0.0, 1.888], [-1.259, 4.451, 1.888], [0.0, 3.561, 1.888], [-1.259, 0.89, 1.888], [-5.036, 0.0, 1.888], [-6.294, 4.451, 1.888], [-5.036, 3.561, 1.888], [-6.294, 0.89, 1.888], [-1.259, 1.78, 3.147], [-2.518, 6.231, 3.147], [-1.259, 5.341, 3.147], [-2.518, 2.67, 3.147], [-6.294, 1.78, 3.147], [-7.553, 6.231, 3.147], [-6.294, 5.341, 3.147], [-7.553, 2.67, 3.147], [-3.777, 1.78, 3.147], [-5.036, 6.231, 3.147], [-3.777, 5.341, 3.147], [-5.036, 2.67, 3.147], [-2.516, 0.001, 4.404], [-2.515, 3.561, 4.406], [-5.034, 3.562, 4.405], [-7.547, 0.001, 4.404], [-1.256, 4.452, 4.405], [-1.254, 0.89, 4.402], [-6.295, 4.453, 4.405], [0.002, 3.557, 4.407], [-3.777, 0.891, 4.405], [-3.774, 4.452, 4.406], [-5.035, -0.002, 4.406], [-6.289, 0.894, 4.406], [-5.04, 2.675, 5.664], [-1.263, 1.778, 5.661], [-0.004, 2.67, 5.668], [-1.252, 5.341, 5.663], [-3.769, 5.341, 5.664], [-2.523, 2.671, 5.666], [-6.289, 5.341, 5.666], [-2.511, 6.234, 5.664], [-7.547, 6.233, 5.663], [-6.298, 1.781, 5.665], [-5.029, 6.232, 5.664], [-3.782, 1.779, 5.664], [-1.255, 4.447, 6.922], [-7.549, 3.564, 6.924], [-6.291, 4.45, 6.927], [-3.772, 4.449, 6.924], [-6.298, 0.889, 6.924], [-2.514, 3.565, 6.927], [-1.255, 0.889, 6.923], [-5.032, 3.562, 6.929], [-2.514, 0.006, 6.923], [-3.774, 0.888, 6.924], [-5.037, 0.008, 6.923], [-7.553, 0.002, 6.924], [-1.26, 5.364, 8.148], [-2.514, 2.647, 8.153], [-6.297, 5.362, 8.158], [-7.551, 2.655, 8.155], [-5.033, 2.652, 8.159], [-7.556, 6.218, 8.16], [-1.254, 1.797, 8.153], [-6.291, 1.798, 8.158], [-3.78, 5.36, 8.156], [-2.519, 6.215, 8.152], [-3.774, 1.797, 8.155], [-5.038, 6.217, 8.152], [-1.264, 4.768, 9.063], [-5.034, 3.244, 9.077], [-6.311, 4.765, 9.074], [-3.766, 1.208, 9.075], [-0.003, 6.812, 9.078], [-1.25, 1.2, 9.067], [-7.567, 3.242, 9.077], [-6.288, 1.211, 9.08], [-3.785, 4.766, 9.074], [-2.51, 6.806, 9.073], [-5.037, 6.808, 9.07], [-2.517, 3.239, 9.083], [-2.653, 3.087, 11.578], [-1.437, 1.239, 11.945], [-1.471, 4.931, 12.005], [-4.888, 3.114, 12.304], [-0.187, 6.633, 12.78], [-0.321, 3.108, 12.823], [-3.664, 1.163, 12.838], [-5.353, 6.486, 12.828], [-3.729, 4.954, 12.876], [-6.126, 1.433, 12.998], [-2.366, 6.636, 13.664], [-2.461, 3.072, 13.793], [-0.231, 4.864, 14.283], [-0.405, 1.33, 14.339], [-4.856, 1.318, 14.9], [-4.916, 4.866, 14.872], [-6.429, 3.088, 15.028], [-6.418, 6.682, 15.002], [-2.6, 1.278, 15.206], [-2.604, 4.884, 15.192], [-4.241, 3.091, 16.399], [-4.247, 6.652, 16.43], [-0.405, 1.293, 16.562], [-0.401, 4.883, 16.528], [-1.911, 3.096, 16.586], [-1.932, 6.636, 16.607], [-6.478, 3.089, 17.265], [-6.466, 6.656, 17.27], [-4.481, 1.317, 17.909], [-4.482, 4.867, 17.904], [-1.482, 1.292, 18.627], [-1.473, 4.888, 18.615], [-3.002, 3.092, 18.632], [-3.007, 6.647, 18.683], [-6.711, 1.317, 18.769], [-6.712, 4.866, 18.754], [-0.802, 3.091, 19.993], [-0.829, 6.647, 20.051], [-4.559, 1.315, 20.179], [-4.558, 4.862, 20.174], [-6.101, 3.093, 20.271], [-6.06, 6.65, 20.259]]}, "structure_relaxed_in_r2scan": {"lattice_angstrom": [[0.0, 7.121, 0.0], [-7.553, 0.0, 0.0], [-1.978, -2.381, 34.874]], "species": ["Si", "Si", "Si", "Si", "Ni", "Ni", "Ni", "Ni", "Ni", "Si", "Si", "Si", "Si", "H", "H", "H", "H", "H", "H", "H", "H", "H", "H", "H", "H", "C", "C", "C", "C", "C", "C", "C", "C", "C", "C", "C", "C", "C", "C", "C", "C", "C", "C", "C", "C", "C", "C", "C", "C", "C", "C", "C", "C", "C", "C", "C", "C", "C", "C", "C", "C", "C", "C", "C", "C", "C", "C", "C", "C", "C", "C", "C", "C", "C", "C", "C", "C", "C", "C", "C", "C", "C", "C", "C", "C", "C", "C", "C", "C", "C", "C", "C", "C", "C", "C", "C", "C", "C", "C", "C", "C", "C", "C", "C", "C", "C", "C", "C", "C", "C", "C", "C", "C", "C", "C", "C", "C", "C", "C", "C", "C", "C", "C", "C", "C", "C", "C", "C", "C", "C", "C", "C", "C", "C", "C", "C", "C", "C", "C", "C", "C", "C", "C", "C", "C", "C", "C", "C", "C", "C", "C", "C", "C", "C", "C", "C", "C", "C", "C", "C", "C", "C", "C", "C", "C", "C", "C", "C", "C", "C", "C", "C", "C", "C", "C", "C", "C", "C", "C", "C", "C", "C", "C", "C", "C", "C", "C", "C", "C", "C", "C", "C", "C", "H", "H", "H", "H", "H", "H", "H", "H", "H", "H", "H", "H", "Ni", "Si", "Si", "Si", "Ni", "Ni", "Ni", "Si", "Ni", "Ni", "Si", "Si", "Si", "Si", "Si", "Si", "Ni", "Ni", "Ni", "Ni", "Ni", "Ni", "Ni", "Ni", "Si", "Si", "Si", "Si", "Si", "Si", "Si", "Si", "Ni", "Ni", "Ni", "Ni", "Ni", "Ni", "Ni", "Ni", "Si", "Si"], "cartesian_positions_angstrom": [[-1.031, 5.479, -14.041], [-1.172, 1.914, -13.994], [-6.568, 7.257, -13.288], [-6.557, 3.691, -13.274], [-2.891, 5.471, -12.793], [-5.249, 1.907, -12.593], [-5.319, 5.483, -12.579], [-1.226, 7.273, -12.55], [-1.219, 3.68, -12.555], [-3.605, 0.368, -12.396], [-3.612, 3.455, -12.402], [-7.508, 1.913, -11.755], [-7.484, 5.481, -11.743], [-3.77, 1.473, -9.083], [-2.52, 2.984, -9.084], [-3.772, 5.034, -9.083], [-2.52, 6.546, -9.085], [-1.265, 5.022, -9.071], [-0.003, 2.995, -9.068], [-1.26, 1.46, -9.073], [-5.026, 2.982, -9.08], [-6.282, 1.459, -9.07], [-5.032, 6.545, -9.079], [-0.001, 6.557, -9.071], [-6.282, 5.025, -9.068], [-3.772, 0.879, -8.167], [-3.772, 4.439, -8.168], [-5.026, 0.018, -8.163], [-2.519, 0.015, -8.167], [-5.026, 3.578, -8.165], [-2.521, 3.574, -8.166], [0.002, 0.024, -8.151], [-6.286, 4.43, -8.152], [-1.261, 0.87, -8.154], [-6.286, 0.868, -8.152], [0.002, 3.586, -8.149], [-1.263, 4.429, -8.154], [-6.293, 5.345, -6.925], [-1.254, 5.346, -6.926], [0.001, 2.67, -6.924], [-3.775, 5.348, -6.934], [-5.035, 6.231, -6.928], [-2.515, 6.231, -6.93], [0.003, 6.234, -6.92], [-6.294, 1.784, -6.924], [-5.035, 2.668, -6.932], [-1.256, 1.784, -6.925], [-3.775, 1.786, -6.932], [-2.514, 2.667, -6.931], [-2.518, 0.002, -5.668], [-1.26, 4.448, -5.667], [0.003, 3.56, -5.661], [-5.03, 3.558, -5.667], [0.0, 0.005, -5.66], [-6.291, 0.89, -5.665], [-5.032, 7.122, -5.665], [-6.29, 4.451, -5.664], [-2.517, 3.555, -5.666], [-3.772, 4.453, -5.671], [-1.259, 0.892, -5.664], [-3.776, 0.893, -5.67], [-1.258, 5.34, -4.408], [-5.034, 2.669, -4.406], [-2.517, 6.233, -4.409], [0.0, 2.669, -4.404], [0.001, 6.231, -4.407], [-6.294, 1.779, -4.408], [-2.517, 2.67, -4.405], [-5.034, 6.232, -4.407], [-3.776, 5.34, -4.409], [-6.293, 5.341, -4.405], [-3.774, 1.778, -4.408], [-1.259, 1.78, -4.406], [0.0, 0.0, -3.147], [-1.259, 4.451, -3.147], [0.0, 3.561, -3.147], [-1.259, 0.89, -3.147], [-5.036, 0.0, -3.147], [-6.294, 4.451, -3.147], [-5.036, 3.561, -3.147], [-6.294, 0.89, -3.147], [-2.518, 0.0, -3.147], [-3.777, 4.451, -3.147], [-2.518, 3.561, -3.147], [-3.777, 0.89, -3.147], [-6.294, 1.78, -1.888], [0.0, 6.231, -1.888], [-6.294, 5.341, -1.888], [0.0, 2.67, -1.888], [-3.777, 1.78, -1.888], [-5.036, 6.231, -1.888], [-3.777, 5.341, -1.888], [-5.036, 2.67, -1.888], [-1.259, 1.78, -1.888], [-2.518, 6.231, -1.888], [-1.259, 5.341, -1.888], [-2.518, 2.67, -1.888], [-5.036, 3.561, -0.629], [-6.294, 0.89, -0.629], [-5.036, 0.0, -0.629], [-6.294, 4.451, -0.629], [-2.518, 3.561, -0.629], [-3.777, 0.89, -0.629], [-2.518, 0.0, -0.629], [-3.777, 4.451, -0.629], [0.0, 3.561, -0.629], [-1.259, 0.89, -0.629], [0.0, 0.0, -0.629], [-1.259, 4.451, -0.629], [-3.777, 5.341, 0.629], [-5.036, 2.67, 0.629], [-3.777, 1.78, 0.629], [-5.036, 6.231, 0.629], [-1.259, 5.341, 0.629], [-2.518, 2.67, 0.629], [-1.259, 1.78, 0.629], [-2.518, 6.231, 0.629], [-6.294, 5.341, 0.629], [-7.553, 2.67, 0.629], [-6.294, 1.78, 0.629], [-7.553, 6.231, 0.629], [-2.518, 0.0, 1.888], [-3.777, 4.451, 1.888], [-2.518, 3.561, 1.888], [-3.777, 0.89, 1.888], [0.0, 0.0, 1.888], [-1.259, 4.451, 1.888], [0.0, 3.561, 1.888], [-1.259, 0.89, 1.888], [-5.036, 0.0, 1.888], [-6.294, 4.451, 1.888], [-5.036, 3.561, 1.888], [-6.294, 0.89, 1.888], [-1.259, 1.78, 3.147], [-2.518, 6.231, 3.147], [-1.259, 5.341, 3.147], [-2.518, 2.67, 3.147], [-6.294, 1.78, 3.147], [-7.553, 6.231, 3.147], [-6.294, 5.341, 3.147], [-7.553, 2.67, 3.147], [-3.777, 1.78, 3.147], [-5.036, 6.231, 3.147], [-3.777, 5.341, 3.147], [-5.036, 2.67, 3.147], [-2.517, -0.001, 4.408], [-2.517, 3.561, 4.409], [-5.036, 3.56, 4.407], [-7.551, 0.0, 4.407], [-1.256, 4.451, 4.407], [-1.258, 0.891, 4.408], [-6.294, 4.451, 4.407], [0.001, 3.558, 4.407], [-3.777, 0.889, 4.407], [-3.778, 4.452, 4.408], [-5.037, -0.002, 4.408], [-6.292, 0.893, 4.408], [-5.036, 2.67, 5.666], [-1.256, 1.78, 5.668], [0.001, 2.672, 5.668], [-1.256, 5.34, 5.666], [-3.775, 5.34, 5.669], [-2.516, 2.67, 5.669], [-6.292, 5.338, 5.668], [-2.516, 6.23, 5.666], [-7.55, 6.232, 5.668], [-6.295, 1.78, 5.667], [-5.034, 6.23, 5.667], [-3.777, 1.781, 5.666], [-1.258, 4.447, 6.93], [-7.552, 3.563, 6.931], [-6.292, 4.447, 6.933], [-3.776, 4.448, 6.932], [-6.294, 0.889, 6.93], [-2.518, 3.563, 6.934], [-1.257, 0.887, 6.93], [-5.033, 3.561, 6.931], [-2.516, 0.002, 6.928], [-3.775, 0.888, 6.929], [-5.035, 0.003, 6.929], [-7.551, 0.002, 6.932], [-1.254, 5.359, 8.159], [-2.515, 2.646, 8.163], [-6.295, 5.356, 8.167], [-7.55, 2.653, 8.164], [-5.035, 2.652, 8.164], [-7.551, 6.216, 8.167], [-1.254, 1.799, 8.159], [-6.293, 1.797, 8.165], [-3.777, 5.362, 8.16], [-2.514, 6.21, 8.16], [-3.777, 1.798, 8.163], [-5.038, 6.212, 8.162], [-1.249, 4.765, 9.077], [-5.027, 3.243, 9.083], [-6.293, 4.766, 9.086], [-3.78, 1.208, 9.082], [0.0, 6.806, 9.085], [-1.256, 1.204, 9.076], [-7.551, 3.239, 9.086], [-6.295, 1.209, 9.084], [-3.774, 4.773, 9.08], [-2.514, 6.801, 9.079], [-5.044, 6.803, 9.08], [-2.511, 3.237, 9.096], [-2.634, 3.099, 11.489], [-1.451, 1.231, 11.91], [-1.449, 4.955, 11.925], [-4.908, 3.14, 12.223], [-0.162, 6.642, 12.747], [-0.304, 3.122, 12.743], [-3.652, 1.184, 12.776], [-5.382, 6.47, 12.702], [-3.72, 4.962, 12.803], [-6.092, 1.441, 12.937], [-2.335, 6.638, 13.577], [-2.42, 3.103, 13.698], [-0.282, 4.861, 14.229], [-0.386, 1.343, 14.256], [-4.855, 1.318, 14.829], [-4.91, 4.861, 14.776], [-6.416, 3.096, 14.999], [-6.422, 6.662, 14.965], [-2.59, 1.296, 15.13], [-2.617, 4.887, 15.136], [-4.225, 3.089, 16.361], [-4.262, 6.655, 16.38], [-0.406, 1.304, 16.488], [-0.405, 4.872, 16.48], [-1.916, 3.099, 16.586], [-1.944, 6.637, 16.59], [-6.454, 3.086, 17.223], [-6.468, 6.664, 17.229], [-4.523, 1.316, 17.873], [-4.506, 4.864, 17.86], [-1.485, 1.287, 18.549], [-1.472, 4.889, 18.552], [-3.016, 3.088, 18.619], [-3.026, 6.648, 18.649], [-6.729, 1.315, 18.734], [-6.709, 4.872, 18.718], [-0.824, 3.087, 19.974], [-0.806, 6.653, 19.997], [-4.566, 1.303, 20.122], [-4.558, 4.882, 20.116], [-6.115, 3.095, 20.22], [-6.066, 6.651, 20.269]]}}, {"contact_face": "(010)", "contact_strains_percent": [-1.4, -4.1], "area_angstrom2": 53.8, "formula": "C156H24Ni32Si32", "electron_barrier_eV": 4.92, "hole_barrier_eV": 0.38, "interface_energy_J_per_m2": 1.04, "rough_electron_barriers_at_the_semiconductors_upper_and_lower_faces_from_the_field_in_its_middle_eV": [5.01, 4.83], "k_mesh": [6, 4, 1], "largest_force_eV_per_angstrom": 0.194, "relaxation_settled": true, "thickest_mixed_layer_angstrom": 0.0, "contact_atoms": 64, "contact_atoms_over_3.6_angstrom_from_the_semiconductors": 64, "structure_from_the_learned_potential": {"lattice_angstrom": [[5.035, 0.0, 0.0], [0.0, 10.682, 0.0], [1.366, -4.521, 35.035]], "species": ["Ni", "Ni", "Si", "Si", "Si", "Si", "Ni", "Ni", "Si", "Si", "Ni", "Ni", "Ni", "Ni", "Si", "Si", "H", "H", "H", "H", "H", "H", "H", "H", "H", "H", "H", "H", "C", "C", "C", "C", "C", "C", "C", "C", "C", "C", "C", "C", "C", "C", "C", "C", "C", "C", "C", "C", "C", "C", "C", "C", "C", "C", "C", "C", "C", "C", "C", "C", "C", "C", "C", "C", "C", "C", "C", "C", "C", "C", "C", "C", "C", "C", "C", "C", "C", "C", "C", "C", "C", "C", "C", "C", "C", "C", "C", "C", "C", "C", "C", "C", "C", "C", "C", "C", "C", "C", "C", "C", "C", "C", "C", "C", "C", "C", "C", "C", "C", "C", "C", "C", "C", "C", "C", "C", "C", "C", "C", "C", "C", "C", "C", "C", "C", "C", "C", "C", "C", "C", "C", "C", "C", "C", "C", "C", "C", "C", "C", "C", "C", "C", "C", "C", "C", "C", "C", "C", "C", "C", "C", "C", "C", "C", "C", "C", "C", "C", "C", "C", "C", "C", "C", "C", "C", "C", "C", "C", "C", "C", "C", "C", "C", "C", "C", "C", "C", "C", "C", "C", "C", "C", "C", "C", "H", "H", "H", "H", "H", "H", "H", "H", "H", "H", "H", "H", "Si", "Si", "Ni", "Ni", "Ni", "Ni", "Si", "Si", "Ni", "Ni", "Si", "Si", "Si", "Si", "Ni", "Ni", "Si", "Si", "Ni", "Ni", "Si", "Si", "Ni", "Ni", "Ni", "Ni", "Si", "Si", "Si", "Si", "Ni", "Ni", "Si", "Si", "Ni", "Ni", "Si", "Si", "Ni", "Ni", "Ni", "Ni", "Si", "Si", "Si", "Si", "Ni", "Ni"], "cartesian_positions_angstrom": [[4.734, 9.851, -14.115], [2.218, 9.206, -14.108], [3.917, 7.719, -13.889], [1.392, 0.653, -13.899], [3.935, 2.264, -13.676], [1.418, 6.111, -13.67], [2.293, 3.888, -13.518], [4.811, 4.486, -13.519], [3.217, 5.472, -12.059], [0.702, 2.897, -12.063], [4.961, 6.867, -12.142], [2.444, 1.499, -12.153], [2.401, 7.625, -12.144], [4.92, 0.751, -12.148], [3.138, 9.968, -12.133], [0.613, 9.081, -12.139], [3.78, 1.459, -9.062], [2.516, 2.982, -9.071], [5.037, 2.98, -9.06], [0.004, 6.548, -9.063], [3.777, 5.03, -9.062], [1.263, 5.029, -9.068], [1.26, 1.471, -9.07], [2.519, 6.544, -9.068], [0.005, 10.106, -9.063], [3.775, 8.586, -9.065], [2.515, 10.101, -9.066], [1.266, 8.587, -9.065], [5.036, 3.579, -8.146], [2.518, 3.577, -8.153], [3.776, 4.432, -8.147], [3.777, 0.868, -8.142], [0.002, 7.142, -8.145], [1.26, 4.433, -8.151], [2.519, 7.137, -8.151], [1.261, 0.875, -8.155], [3.776, 7.993, -8.146], [5.039, 0.017, -8.146], [2.516, 0.015, -8.15], [1.262, 7.994, -8.148], [3.777, 5.344, -6.919], [5.041, 2.666, -6.918], [3.779, 1.787, -6.919], [1.259, 5.344, -6.922], [2.518, 2.667, -6.922], [-0.0, 6.226, -6.919], [2.518, 6.227, -6.921], [1.262, 1.781, -6.923], [3.776, 8.905, -6.918], [-0.002, 9.788, -6.918], [1.258, 8.907, -6.922], [2.518, 9.788, -6.92], [1.26, 0.89, -5.663], [3.775, 4.453, -5.661], [3.777, 0.892, -5.662], [2.518, 3.559, -5.663], [5.033, 3.559, -5.661], [0.003, 7.12, -5.662], [2.52, -0.003, -5.662], [-0.0, -0.001, -5.66], [1.258, 4.45, -5.664], [3.778, 8.011, -5.661], [2.519, 7.119, -5.662], [1.262, 8.014, -5.664], [-0.001, 2.669, -4.405], [5.038, 9.79, -4.404], [2.516, 2.67, -4.405], [3.778, 8.902, -4.405], [3.775, 1.782, -4.404], [1.261, 8.901, -4.405], [2.52, 9.791, -4.404], [1.258, 1.779, -4.404], [2.518, 6.231, -4.404], [1.26, 5.34, -4.406], [5.037, 6.23, -4.404], [3.777, 5.343, -4.403], [0.0, 7.121, -3.147], [3.777, 4.451, -3.147], [0.0, 0.0, -3.147], [3.777, 8.011, -3.147], [0.0, 3.561, -3.147], [3.777, 0.89, -3.147], [2.518, 7.121, -3.147], [1.259, 4.451, -3.147], [2.518, 0.0, -3.147], [1.259, 8.011, -3.147], [2.518, 3.561, -3.147], [1.259, 0.89, -3.147], [1.259, 8.902, -1.888], [0.0, 6.231, -1.888], [1.259, 1.78, -1.888], [0.0, 9.792, -1.888], [1.259, 5.341, -1.888], [0.0, 2.67, -1.888], [3.777, 8.902, -1.888], [2.518, 6.231, -1.888], [3.777, 1.78, -1.888], [2.518, 9.792, -1.888], [3.777, 5.341, -1.888], [2.518, 2.67, -1.888], [2.518, 0.0, -0.629], [1.259, 8.011, -0.629], [2.518, 3.561, -0.629], [1.259, 0.89, -0.629], [2.518, 7.121, -0.629], [1.259, 4.451, -0.629], [0.0, 0.0, -0.629], [3.777, 8.011, -0.629], [0.0, 3.561, -0.629], [3.777, 0.89, -0.629], [0.0, 7.121, -0.629], [3.777, 4.451, -0.629], [3.777, 1.78, 0.629], [2.518, 9.792, 0.629], [3.777, 5.341, 0.629], [2.518, 2.67, 0.629], [3.777, 8.902, 0.629], [2.518, 6.231, 0.629], [1.259, 1.78, 0.629], [0.0, 9.792, 0.629], [1.259, 5.341, 0.629], [0.0, 2.67, 0.629], [1.259, 8.902, 0.629], [0.0, 6.231, 0.629], [0.0, 3.561, 1.888], [3.777, 0.89, 1.888], [0.0, 7.121, 1.888], [3.777, 4.451, 1.888], [0.0, 0.0, 1.888], [3.777, 8.011, 1.888], [2.518, 3.561, 1.888], [1.259, 0.89, 1.888], [2.518, 7.121, 1.888], [1.259, 4.451, 1.888], [2.518, 0.0, 1.888], [1.259, 8.011, 1.888], [1.259, 5.341, 3.147], [0.0, 2.67, 3.147], [1.259, 8.902, 3.147], [0.0, 6.231, 3.147], [1.259, 1.78, 3.147], [0.0, 9.792, 3.147], [3.777, 5.341, 3.147], [2.518, 2.67, 3.147], [3.777, 8.902, 3.147], [2.518, 6.231, 3.147], [3.777, 1.78, 3.147], [2.518, 9.792, 3.147], [2.515, 7.122, 4.404], [-0.004, -0.001, 4.407], [2.514, 3.562, 4.405], [1.255, 8.012, 4.407], [-0.003, 7.12, 4.405], [3.775, 8.012, 4.405], [1.256, 0.888, 4.404], [3.773, 0.89, 4.404], [1.253, 4.45, 4.405], [2.516, -0.002, 4.406], [3.774, 4.45, 4.403], [-0.004, 3.558, 4.406], [2.515, 2.666, 5.662], [2.517, 6.231, 5.664], [3.774, 1.782, 5.662], [1.256, 1.78, 5.663], [-0.002, 9.788, 5.666], [3.774, 8.904, 5.664], [2.516, 9.789, 5.665], [3.775, 5.345, 5.66], [1.258, 8.905, 5.666], [1.257, 5.348, 5.661], [-0.001, 2.666, 5.663], [-0.002, 6.232, 5.667], [2.516, 7.142, 6.892], [3.778, 4.439, 6.893], [2.519, 3.584, 6.889], [1.257, 0.872, 6.894], [-0.001, 0.018, 6.896], [1.257, 7.996, 6.896], [1.26, 4.437, 6.89], [3.776, 7.996, 6.896], [0.001, 3.584, 6.887], [-0.001, 7.141, 6.9], [2.517, 0.019, 6.894], [3.776, 0.873, 6.893], [3.774, 5.03, 7.814], [1.252, 5.027, 7.81], [-0.002, 2.989, 7.804], [2.518, 6.551, 7.81], [1.263, 1.461, 7.815], [2.514, 2.992, 7.809], [1.263, 8.588, 7.815], [3.778, 1.463, 7.814], [-0.003, 10.105, 7.813], [5.038, 6.553, 7.821], [3.782, 8.587, 7.815], [2.52, 10.113, 7.814], [2.817, 7.252, 10.873], [0.297, 8.109, 10.873], [1.043, 5.782, 10.878], [3.558, 9.58, 10.87], [3.516, 5.04, 10.88], [0.996, 10.323, 10.875], [2.739, 1.046, 10.799], [0.222, 3.633, 10.802], [1.152, 2.043, 12.253], [3.669, 2.638, 12.251], [2.03, 4.266, 12.406], [4.544, 0.412, 12.403], [4.571, 5.877, 12.632], [2.048, 9.495, 12.627], [1.229, 7.365, 12.851], [3.745, 8.008, 12.849], [0.265, 8.654, 14.406], [0.257, 3.045, 14.124], [3.6, 4.56, 14.247], [3.591, 10.115, 14.299], [2.785, 6.722, 14.407], [2.769, 1.624, 14.114], [1.086, 5.246, 14.304], [1.069, 0.126, 14.246], [1.184, 7.361, 16.028], [1.215, 1.988, 15.973], [2.05, 4.135, 16.031], [2.033, 9.61, 16.031], [4.565, 5.799, 16.004], [4.556, 0.491, 16.063], [3.693, 8.036, 16.034], [3.74, 2.657, 15.952], [0.241, 8.555, 17.738], [0.26, 3.08, 17.741], [3.636, 4.654, 17.734], [3.589, 10.033, 17.819], [2.765, 6.891, 17.765], [2.774, 1.518, 17.712], [1.112, 5.33, 17.743], [1.08, 0.022, 17.802], [1.208, 7.444, 19.462], [1.225, 1.888, 19.529], [2.03, 4.038, 19.367], [2.036, 9.642, 19.646], [4.543, 5.966, 19.362], [4.561, 0.386, 19.658], [3.728, 8.128, 19.524], [3.738, 2.577, 19.474]]}, "structure_relaxed_in_r2scan": {"lattice_angstrom": [[5.035, 0.0, 0.0], [0.0, 10.682, 0.0], [1.343, -4.522, 34.996]], "species": ["Ni", "Ni", "Si", "Si", "Si", "Si", "Ni", "Ni", "Si", "Si", "Ni", "Ni", "Ni", "Ni", "Si", "Si", "H", "H", "H", "H", "H", "H", "H", "H", "H", "H", "H", "H", "C", "C", "C", "C", "C", "C", "C", "C", "C", "C", "C", "C", "C", "C", "C", "C", "C", "C", "C", "C", "C", "C", "C", "C", "C", "C", "C", "C", "C", "C", "C", "C", "C", "C", "C", "C", "C", "C", "C", "C", "C", "C", "C", "C", "C", "C", "C", "C", "C", "C", "C", "C", "C", "C", "C", "C", "C", "C", "C", "C", "C", "C", "C", "C", "C", "C", "C", "C", "C", "C", "C", "C", "C", "C", "C", "C", "C", "C", "C", "C", "C", "C", "C", "C", "C", "C", "C", "C", "C", "C", "C", "C", "C", "C", "C", "C", "C", "C", "C", "C", "C", "C", "C", "C", "C", "C", "C", "C", "C", "C", "C", "C", "C", "C", "C", "C", "C", "C", "C", "C", "C", "C", "C", "C", "C", "C", "C", "C", "C", "C", "C", "C", "C", "C", "C", "C", "C", "C", "C", "C", "C", "C", "C", "C", "C", "C", "C", "C", "C", "C", "C", "C", "C", "C", "C", "C", "H", "H", "H", "H", "H", "H", "H", "H", "H", "H", "H", "H", "Si", "Si", "Ni", "Ni", "Ni", "Ni", "Si", "Si", "Ni", "Ni", "Si", "Si", "Si", "Si", "Ni", "Ni", "Si", "Si", "Ni", "Ni", "Si", "Si", "Ni", "Ni", "Ni", "Ni", "Si", "Si", "Si", "Si", "Ni", "Ni", "Si", "Si", "Ni", "Ni", "Si", "Si", "Ni", "Ni", "Ni", "Ni", "Si", "Si", "Si", "Si", "Ni", "Ni"], "cartesian_positions_angstrom": [[4.752, 9.85, -14.065], [2.235, 9.198, -14.064], [3.926, 7.724, -13.86], [1.409, 0.639, -13.854], [3.936, 2.26, -13.651], [1.422, 6.11, -13.654], [2.303, 3.883, -13.565], [4.824, 4.484, -13.56], [3.212, 5.425, -12.052], [0.697, 2.937, -12.054], [4.948, 6.823, -12.134], [2.432, 1.543, -12.133], [2.396, 7.613, -12.134], [4.912, 0.753, -12.136], [3.087, 10.011, -12.074], [0.565, 9.032, -12.079], [3.78, 1.457, -9.076], [2.515, 2.987, -9.073], [5.034, 2.992, -9.073], [0.001, 6.554, -9.079], [3.771, 5.022, -9.075], [1.259, 5.025, -9.077], [1.258, 1.454, -9.075], [2.52, 6.553, -9.076], [-0.001, 10.113, -9.073], [3.778, 8.578, -9.075], [2.517, 10.107, -9.072], [1.264, 8.586, -9.07], [5.035, 3.582, -8.153], [2.516, 3.58, -8.155], [3.774, 4.432, -8.156], [3.777, 0.87, -8.154], [0.004, 7.141, -8.157], [1.258, 4.434, -8.158], [2.521, 7.139, -8.155], [1.26, 0.87, -8.152], [3.779, 7.99, -8.154], [5.037, 0.019, -8.154], [2.518, 0.017, -8.154], [1.263, 7.993, -8.153], [3.777, 5.342, -6.924], [5.035, 2.669, -6.924], [3.776, 1.784, -6.924], [1.259, 5.344, -6.926], [2.517, 2.668, -6.925], [-0.0, 6.229, -6.927], [2.519, 6.228, -6.926], [1.258, 1.784, -6.924], [3.779, 8.904, -6.926], [0.002, 9.79, -6.922], [1.261, 8.905, -6.923], [2.52, 9.789, -6.923], [1.26, 0.893, -5.662], [3.775, 4.451, -5.664], [3.778, 0.892, -5.663], [2.516, 3.559, -5.664], [5.036, 3.56, -5.663], [0.001, 7.12, -5.665], [2.518, -0.001, -5.662], [0.002, -0.0, -5.661], [1.26, 4.454, -5.663], [3.777, 8.012, -5.664], [2.52, 7.117, -5.664], [1.261, 8.011, -5.663], [0.0, 2.672, -4.405], [5.035, 9.791, -4.404], [2.521, 2.672, -4.405], [3.776, 8.901, -4.406], [3.778, 1.781, -4.404], [1.258, 8.9, -4.406], [2.516, 9.79, -4.404], [1.261, 1.783, -4.405], [2.518, 6.23, -4.406], [1.259, 5.34, -4.403], [5.035, 6.23, -4.406], [3.777, 5.339, -4.406], [0.0, 7.121, -3.147], [3.777, 4.451, -3.147], [0.0, 0.0, -3.147], [3.777, 8.011, -3.147], [0.0, 3.561, -3.147], [3.777, 0.89, -3.147], [2.518, 7.121, -3.147], [1.259, 4.451, -3.147], [2.518, 0.0, -3.147], [1.259, 8.011, -3.147], [2.518, 3.561, -3.147], [1.259, 0.89, -3.147], [1.259, 8.902, -1.888], [0.0, 6.231, -1.888], [1.259, 1.78, -1.888], [0.0, 9.792, -1.888], [1.259, 5.341, -1.888], [0.0, 2.67, -1.888], [3.777, 8.902, -1.888], [2.518, 6.231, -1.888], [3.777, 1.78, -1.888], [2.518, 9.792, -1.888], [3.777, 5.341, -1.888], [2.518, 2.67, -1.888], [2.518, 0.0, -0.629], [1.259, 8.011, -0.629], [2.518, 3.561, -0.629], [1.259, 0.89, -0.629], [2.518, 7.121, -0.629], [1.259, 4.451, -0.629], [0.0, 0.0, -0.629], [3.777, 8.011, -0.629], [0.0, 3.561, -0.629], [3.777, 0.89, -0.629], [0.0, 7.121, -0.629], [3.777, 4.451, -0.629], [3.777, 1.78, 0.629], [2.518, 9.792, 0.629], [3.777, 5.341, 0.629], [2.518, 2.67, 0.629], [3.777, 8.902, 0.629], [2.518, 6.231, 0.629], [1.259, 1.78, 0.629], [0.0, 9.792, 0.629], [1.259, 5.341, 0.629], [0.0, 2.67, 0.629], [1.259, 8.902, 0.629], [0.0, 6.231, 0.629], [0.0, 3.561, 1.888], [3.777, 0.89, 1.888], [0.0, 7.121, 1.888], [3.777, 4.451, 1.888], [0.0, 0.0, 1.888], [3.777, 8.011, 1.888], [2.518, 3.561, 1.888], [1.259, 0.89, 1.888], [2.518, 7.121, 1.888], [1.259, 4.451, 1.888], [2.518, 0.0, 1.888], [1.259, 8.011, 1.888], [1.259, 5.341, 3.147], [0.0, 2.67, 3.147], [1.259, 8.902, 3.147], [0.0, 6.231, 3.147], [1.259, 1.78, 3.147], [0.0, 9.792, 3.147], [3.777, 5.341, 3.147], [2.518, 2.67, 3.147], [3.777, 8.902, 3.147], [2.518, 6.231, 3.147], [3.777, 1.78, 3.147], [2.518, 9.792, 3.147], [2.518, 7.122, 4.403], [0.002, 0.0, 4.405], [2.515, 3.562, 4.403], [1.258, 8.012, 4.405], [0.001, 7.121, 4.406], [3.778, 8.011, 4.405], [1.26, 0.89, 4.405], [3.776, 0.89, 4.406], [1.258, 4.454, 4.404], [2.517, -0.001, 4.405], [3.775, 4.451, 4.406], [0.001, 3.56, 4.409], [2.516, 2.667, 5.661], [2.516, 6.231, 5.664], [3.775, 1.782, 5.668], [1.259, 1.78, 5.667], [0.001, 9.789, 5.665], [3.777, 8.904, 5.666], [2.518, 9.789, 5.666], [3.775, 5.346, 5.666], [1.258, 8.903, 5.666], [1.258, 5.344, 5.666], [-0.0, 2.666, 5.67], [-0.0, 6.23, 5.667], [2.513, 7.138, 6.896], [3.771, 4.431, 6.895], [2.513, 3.576, 6.895], [1.255, 0.869, 6.898], [-0.005, 0.014, 6.9], [1.253, 7.992, 6.896], [1.254, 4.433, 6.896], [3.772, 7.994, 6.898], [-0.005, 3.578, 6.9], [-0.005, 7.136, 6.902], [2.515, 0.014, 6.898], [3.773, 0.87, 6.897], [3.779, 5.022, 7.815], [1.252, 5.024, 7.815], [-0.006, 2.989, 7.82], [2.516, 6.544, 7.812], [1.259, 1.462, 7.815], [2.514, 2.982, 7.813], [1.248, 8.588, 7.812], [3.77, 1.459, 7.818], [-0.011, 10.106, 7.82], [5.034, 6.543, 7.819], [3.768, 8.588, 7.814], [2.511, 10.101, 7.815], [2.879, 7.2, 10.823], [0.367, 8.169, 10.83], [1.058, 5.774, 10.89], [3.574, 9.59, 10.887], [3.537, 4.987, 10.883], [1.022, 10.378, 10.887], [2.756, 1.095, 10.805], [0.237, 3.592, 10.809], [1.147, 2.041, 12.312], [3.667, 2.642, 12.315], [2.036, 4.266, 12.404], [4.548, 0.415, 12.406], [4.562, 5.886, 12.608], [2.045, 9.482, 12.614], [1.22, 7.356, 12.819], [3.737, 8.008, 12.818], [0.268, 8.62, 14.384], [0.252, 3.081, 14.159], [3.597, 4.59, 14.25], [3.597, 10.094, 14.304], [2.781, 6.751, 14.384], [2.76, 1.592, 14.147], [1.084, 5.269, 14.296], [1.071, 0.089, 14.256], [1.186, 7.348, 16.04], [1.197, 1.996, 15.977], [2.026, 4.13, 16.001], [2.037, 9.578, 16.021], [4.55, 5.807, 15.985], [4.547, 0.508, 16.046], [3.704, 8.026, 16.037], [3.718, 2.662, 15.958], [0.256, 8.555, 17.75], [0.245, 3.108, 17.729], [3.613, 4.659, 17.714], [3.599, 10.022, 17.793], [2.768, 6.879, 17.765], [2.77, 1.495, 17.705], [1.096, 5.338, 17.71], [1.085, 0.007, 17.774], [1.196, 7.415, 19.454], [1.21, 1.914, 19.493], [2.012, 4.065, 19.366], [2.029, 9.602, 19.591], [4.534, 5.934, 19.366], [4.557, 0.413, 19.602], [3.72, 8.094, 19.501], [3.719, 2.591, 19.446]]}}], "notes_on_the_results": {"notes": ["at hole barriers under 0.59 eV the Fermi level is inside r²SCAN's own valence band, whose holes may hold the barrier up", "the search could add or remove atoms at the chemical potentials given, as if from a reservoir, and the interface energy includes what that gained; had the two crystals been their only source, with pure elements left over, the same cells would give 0.86 J/m², or less if those elements reacted in turn"]}, "run_times": ["structure search with the learned potential PET-MAD, 4 runs (176 to 252 atoms): 821 to 2,107 s each on 16 vCPUs (AMD EPYC, Intel Xeon).", "r²SCAN relaxation in our DFT code, 4 runs (176 to 252 atoms): 111 to 400 s each on 16 vCPUs (AMD EPYC, Intel Xeon).", "r²SCAN single point in our DFT code, 4 runs (176 to 252 atoms): 650 to 1,137 s each on 16 vCPUs (AMD EPYC, Intel Xeon)."]}